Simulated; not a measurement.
{"formula": "PdCrO2", "space_group": "R-3m", "property": "magnetic ordering temperature, exchange couplings and magnons", "method": {"name": "r²SCAN linear response, with a classical Monte Carlo", "program": "The DFT code and UppASD 6.0.2"}, "notes": ["These values belong to the calculated collinear order, which may well not be the real one, and another order would have others.", "The spins are turned slightly, with all the electrons free to relax, and the energy is mapped on E = −Σ J e·e over pairs of unit vectors, so a positive J favours parallel spins.", "The response leaves out the U with which the crystal was relaxed.", "The model leaves out anisotropy, which can hold a collinear order against a small gain.", "The Curie–Weiss temperature is much rougher than an ordering temperature, and can have the wrong sign where couplings compete.", "A coupling's neighbours are the number of such pairs that an atom of its first site has, on average.", "The remaining notes are on the crystal's structure and ground state.", "A non-collinear magnetic order, of which none was calculated, may be lower.", "r²SCAN+U can choose the wrong magnetic order, or give one to a crystal that really has none."], "caution": "Some of these results are doubtful; see the notes after them.", "structure": {"cell": {"a": 2.929, "c": 18.145}, "sites": [["Pd", "3a", 0, 0, 0], ["Cr", "3b", 0, 0, 0.5], ["O", "6c", 0, 0, 0.1106]], "relaxed_in": "r²SCAN+U (U = 1 eV on Cr)", "starting_structure": "a calculated one from the Materials Project"}, "values": {"neel_temperature_K": null, "mean_field_temperature_K": null, "curie_weiss_temperature_K": -184, "model_keeps_the_order": false, "magnon_bandwidth_meV": null, "mean_spins_with_what_they_induce_μB": {"Cr": 2.85}, "chief_couplings": [{"pair": "Cr–Cr", "distance_Å": 2.93, "neighbours": 4, "spins": "opposed", "J_meV": -9.4}, {"pair": "Cr–Cr", "distance_Å": 2.93, "neighbours": 2, "spins": "parallel", "J_meV": -3.4}, {"pair": "Cr–Cr", "distance_Å": 5.07, "neighbours": 2, "spins": "parallel", "J_meV": 0.16}, {"pair": "Cr–Cr", "distance_Å": 5.07, "neighbours": 2, "spins": "opposed", "J_meV": 0.08}, {"pair": "Cr–Cr", "distance_Å": 5.07, "neighbours": 2, "spins": "parallel", "J_meV": 0.03}, {"pair": "Cr–Cr", "distance_Å": 6.93, "neighbours": 6, "spins": "67% opposed", "J_meV": -0.5}]}, "measured": ["The measured magnetic order is antiferromagnetic, in a commensurate 120° pattern, at 2 K, by neutron diffraction, on a single crystal (Takatsu et al., arXiv:1403.2804, 2014).", "The measured Néel temperature is 37.5 K, by heat capacity, on a polycrystal (Takatsu et al., arXiv:0903.5206, 2009).", "The measured Weiss temperature is about −500 K, fitted from 250 to 350 K, by magnetic susceptibility, on a powder (Takatsu et al., arXiv:0903.5206, 2009).", "A real order can be non-collinear, or repeat over a longer distance than any of the few arrangements that are calculated.", "A measured Weiss temperature is the intercept of a fit, and depends on the range that is fitted and on the crystal field as well as on the exchange.", "Measured: Curie-Weiss temperature -500 K (roughly, fitted from 250 to 350 K, by magnetic susceptibility, on a powder)."], "ground_state": {"method": "r²SCAN+U", "program": "dft", "energy_above_hull_meV_per_atom": 0, "magnetic_order": "antiferromagnetic"}, "notes_on_the_results": {"notes": ["An oxide or a halide without a gap is often a false metal, whose couplings can be far from the real crystal's.", "In this calculation it is a metal.", "All of one atom's couplings add up to: Cr +31.4 meV. In such a sum each counts as positive where it favours this order. The model fades them out between 12 and 24 Å, and each sum is of the faded ones, though the chief couplings are given whole. Pairs that the crystal's symmetry relates have different couplings in this order, which no Heisenberg model on a rigid lattice would give. One cause may be that the order strains the cell, so that the pairs' lengths differ from those listed by up to 0.04 Å. The couplings are therefore averaged for all but the magnons, and then add up to: Cr +15.6 meV. In the model, parallel spins lie 32 meV per spin above this order, with the structure held.", "Cooled in UppASD, the model ends in a spiral or canted state, 3.4 meV per spin below this order. That gain is 30.2% of the cooled state's energy. In that state the Cr–Cr pairs at 2.93 Å that are parallel in this order have a mean cosine of −0.56, and the Cr–Cr pairs at 2.93 Å that are opposed in this order have a mean cosine of −0.47.", "In a classical Monte Carlo (UppASD) the cooled state orders at 28 K, against 86 K in mean field. Since that state isn't the collinear order that was calculated, neither of its temperatures is given as a value. Couplings from small turns may not hold so far from the calculated order, so they suggest only that turning some spins would lower it. In one direction its order has next to no stiffness, since its layers or chains are hardly coupled or since couplings cancel, and a lone layer or chain of such spins never quite orders. So the Monte Carlo's figure is only an estimate: the temperature at which the order spreads across the finite sample that was simulated, or across one of its layers. Whether and where the real crystal orders would depend on its anisotropy and on quantum fluctuations, which are left out.", "The response is on a k-mesh of 480 points, with a smearing of 0.1 eV.", "A metal's distant couplings converge slowly. In our test on 142 metals of up to 16 atoms, by the force theorem, a k-mesh 1.5 times as fine, with the couplings faded out by 36 Å, changed the mean-field temperature by a median 1%. It changed those stiffnesses and magnon speeds that we would give as values by a median 3%, and one in ten by over 14%, and it reversed the order's stability against small turns in 9 of the metals.", "The remaining notes are on the crystal's structure and ground state.", "In its magnetic order, a distortion strains the crystal by up to 0.4% and shifts atoms by up to 0.02 Å, which is averaged out in the structure that is given.", "The crystal comes out as a metal with its U, which suits insulators: a U favours moments, and an order of charges or orbitals that would open a gap can be missed."]}, "run_times": {"this_property": ["r²SCAN single point (16 atoms, 90 k-points, spin-polarised, light settings): 28 s on 4 vCPUs (AMD EPYC).", "r²SCAN single point with exchange couplings (16 atoms, 480 k-points, spin-polarised): 17 min on 16 vCPUs (Intel Xeon).", "UppASD, classical Heisenberg Monte Carlo temperature scan with the model's ground state and spin waves (4 spins and 2,556 couplings per cell, supercells of some thousands of spins): 12 min on 2 vCPUs (AMD EPYC).", "Together these used 4.9 vCPU-hours."]}}